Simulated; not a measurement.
{"formula": "BaCoNb2O8", "space_group": "P-1", "property": "relaxed structure and formation energy", "method": {"name": "r²SCAN+U (U = 2.3 eV on Co)", "program": "dft", "known_error": "On oxides and halides with a U in our tests, it missed measured formation enthalpies by 0.03 eV per atom and volumes by 1% on average. Its competing phases and elements may have used any of our builds. Put on one zero, their energies agreed within 0.13 meV per atom in nine of ten, but about one magnetic run in fifty ended in another state."}, "notes": ["A learned potential took the relaxation's first steps, and DFT finished it. No distortion of lower symmetry was looked for, except any that an order of spins or orbitals brings, so the crystal may be unstable against one.", "The hull is built from a list of measured and predicted phases of these elements, in the same method. Most of those were relaxed by a learned potential and then loosely by DFT, which in a few left the potential's cell as it was.", "The energies of the metals with a U, and of O₂, F₂ and Cl₂, each have a shift that is fitted to measured formation enthalpies.", "A label such as O1 counts that element's sites, in the structure's order.", "The formation energy is relative to bcc Ba, Co's fitted energy, bcc Nb and O₂'s fitted energy.", "Our list of phases has no other structure of this formula, so none was compared.", "Its gap is called direct or indirect in the zone of the magnetic cell, which is twice as large as the crystal's primitive cell and folds its bands.", "In our tests on oxides, the gap in r²SCAN with a U missed measured ones by 0.5 eV on average, and was about as often too wide as too narrow.", "r²SCAN+U can choose the wrong magnetic order, or give one to a crystal that really has none."], "caution": "Some of these results are doubtful; see the notes after them.", "values": {"formation_energy_eV_per_atom": -2.522, "energy_above_hull_meV_per_atom": 147, "band_gap_eV": 1.84, "gap_is_direct": true, "least_direct_gap_eV": 1.84, "density_g_per_cm3": 4.82, "volume_Å3_per_atom": 14.65, "magnetic_order": "antiferromagnetic", "kind_of_order_is_decided_in_this_method": false, "net_moment_μB_per_formula_unit": 0.0, "dimensions_of_bonding": 3, "is_polar": false, "nearest_neighbours_Å": {"Nb–O": 1.77, "Co–O": 1.83, "Ba–O": 2.68}, "neighbours": {"Ba": "10 O (8 at 2.68 to 3.09 and 2 at 3.63 Å) [2 more O at 3.97 Å]", "Co": "6 O (2 at 1.83, 2 at 1.88 and 2 at 1.89 Å) [CoO₆ octahedron, angles 82 to 98°]", "Nb": "6 O (5 at 1.77 to 2.14 and 1 at 2.65 Å)", "O1": "1 Co at 1.88 Å, 2 Nb at 1.91 and 2.65 Å and 1 Ba at 2.86 Å", "O2": "1 Co at 1.83 Å, 1 Nb at 1.95 Å (Co–O–Nb 98°) and 1 Ba at 2.68 Å", "O3": "1 Co at 1.89 Å and 2 Nb at 1.98 and 2.14 Å", "O4": "1 Nb at 1.77 Å and 3 Ba (1 at 2.80, 1 at 3.09 and 1 at 3.63 Å)"}, "shortest_distances_of_other_pairs_Å": {"Co–Nb": 2.85, "Nb–Nb": 3.29, "Ba–Co": 3.72, "Ba–Nb": 3.75}, "lowest_mixture_of_other_formulas": [{"formula": "BaNb2O6", "space_group": "P2_1/c", "share_of_atoms": 0.75, "formation_energy_eV_per_atom": -3.22, "structure_is_from": "the Materials Project"}, {"formula": "Co3O4", "space_group": "Fd-3m", "share_of_atoms": 0.194, "formation_energy_eV_per_atom": -1.309, "structure_is_from": "the Materials Project"}, {"formula": "O2", "share_of_atoms": 0.056}], "energy_above_that_mixture_meV_per_atom": 147}, "structure": {"cell": {"a": 4.931, "b": 5.415, "c": 7.437, "alpha": 81.2, "beta": 84.14, "gamma": 63.69}, "sites": [["Ba", "1a", 0, 0, 0], ["Co", "1b", 0, 0, 0.5], ["Nb", "2i", 0.2728, 0.4334, 0.6568], ["O", "2i", 0.0208, 0.2562, 0.6357], ["O", "2i", 0.0503, 0.208, 0.2929], ["O", "2i", 0.4089, 0.7445, 0.5296], ["O", "2i", 0.4096, 0.2982, 0.8791]], "relaxed_in": "r²SCAN+U (U = 2.3 eV on Co)", "before_relaxation": {"source": "a calculated one from the Alexandria database", "space_group": "P-1", "cell": {"a": 5.052, "b": 5.504, "c": 7.531, "alpha": 81, "beta": 84.98, "gamma": 63.64}, "sites": [["Ba", "1a", 0, 0, 0], ["Co", "1b", 0, 0, 0.5], ["Nb", "2i", 0.276, 0.4307, 0.6565], ["O", "2i", 0.031, 0.2501, 0.6371], ["O", "2i", 0.0412, 0.2105, 0.2935], ["O", "2i", 0.4037, 0.7436, 0.5259], ["O", "2i", 0.4189, 0.2951, 0.88]]}}, "notes_on_the_results": {"notes": ["Through its 10 O, Ba shares edges with 6 Ba, 2 Co and 4 Nb, and corners with 4 Nb. Through its 6 O, Co shares faces with 2 Nb, edges with 2 Ba, and corners with 4 Nb. Through its 6 O, Nb shares a face with 1 Co, edges with 2 Ba and 2 Nb, and corners with 2 Ba and 2 Co.", "The magnetic order is undecided, since the lowest states are too close to rank with confidence.", "The gap depends on the order: in r²SCAN+U and on the same k-points, another state, with a net moment of 1.0 μB per formula unit, has a gap that is 0.12 eV narrower.", "Occupations of the d shells' natural orbitals, out of 1 for each spin, with U = 2.3 eV on Co: Co, majority 1.00, 0.99 × 2, 0.53, 0.49 and minority 0.99 × 2, 0.46, 0.36, 0.23.", "The electrons with a U may settle in several states, and this is the lowest that a search found in this cell."]}, "run_times": {"relaxation_and_ground_state": ["The learned potential PET-OMat, first guess at the structure, which DFT may not use (12 atoms): 9 s on 4 vCPUs (Intel Xeon).", "r²SCAN+U single point, 7 runs (12 atoms): from 8 s (60 k-points, light settings) to 30 s (60 k-points, spin-polarised) on 4 vCPUs (AMD EPYC), summing to 2.6 min.", "r²SCAN+U single point, 20 runs (spin-polarised): from 9 s (12 atoms, 80 k-points, light settings) to 68 s (24 atoms, 140 k-points) on 16 vCPUs, summing to 7.1 min.", "r²SCAN+U search for the lowest filling of the orbitals, 3 runs (spin-polarised, light settings): from 31 s (24 atoms, 12 k-points) to 2.8 min (12 atoms, 18 k-points) on 4 vCPUs (AMD EPYC), summing to 5.6 min.", "r²SCAN+U relaxation, 5 runs (spin-polarised): from 17 s (12 atoms, 120 k-points, 2 steps) to 45 s (24 atoms, 54 k-points, 10 steps) on 16 vCPUs, summing to 2.3 min.", "r²SCAN+U single point with band energies, 3 runs (24 atoms, 140 k-points, spin-polarised): from 61 s (bands at 53 k-points) to 67 s (bands at 30 k-points) on 16 vCPUs (AMD EPYC), summing to 3.2 min.", "Together these used 3.9 vCPU-hours."]}}